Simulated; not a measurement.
{"formula": "ZnInGaO4", "space_group": "R3m", "property": "point defect", "of": {"defect": "Ir on Zn's site"}, "method": {"name": "HSE06 supercell at one k-point, with the atoms relaxed from where r²SCAN left them after a search in PBEsol, and corrected for its size, with r²SCAN's changes of energy in a larger supercell of 175 atoms", "program": "VASP 6.6.1, with our DFT code for the band gap and the permittivities, and pydefect 0.10.1 for the correction", "known_error": "Twelve levels of V to Ni in five semiconductors, none an oxide or halide, lay 0.2 eV too near the valence band on average and up to 0.75; those tests had no larger supercell, no relaxation in the hybrid and no 4d or 5d guest. This method failed a later check on impurities of many sorts, though it would have passed without the cases in Ge. It missed 11 of 52 measured levels, and we allowed at most a fifth. With each missed one put at a band edge, it was off by 17% of the gap on average, and a guess of mid-gap by 24%. That leaves out 54 more, which it hadn't settled or hadn't been run for. Of the 33 in hosts other than Ge it missed 2, and was off by 9%, against that guess's 24%."}, "notes": ["Charges from +3 to −1 were calculated, in a supercell of 63 atoms whose images lie 9.9 Å apart. There, at one mean-value k-point, away from Γ, VASP relaxed 25 defect structures with PBEsol, and then, with r²SCAN, the best at each charge that the defect held. A relaxation stops, often at its first step in the second functional, once it is predicted to gain under 4 meV more in the first or 8 meV in the second, and that gain is counted. One that runs out of steps may have up to 50 meV left. The size correction (after Kumagai and Oba) uses a static permittivity of 9.4 to 13.0 by axis.", "Where Ir has a partly filled d or f shell, its levels are less sure, since its starting structures and spins come from semilocal functionals, and a hybrid too can misplace such a shell.", "Spin–orbit coupling is left out, though it is strong in the 5d shell of Ir, so any level or spin that involves that shell is less sure.", "The remaining notes are on the crystal's structure and ground state.", "The gap of an oxide of Zn, Cd, In or tetravalent Sn in r²SCAN is often half the real one."], "caution": "Some of these results are doubtful; see the notes after them.", "structure": {"cell": {"a": 3.311, "c": 25.764}, "sites": [["Zn", "3a", 0, 0, 0], ["In", "3a", 0, 0, 0.2157], ["Ga", "3a", 0, 0, 0.4316], ["O", "3a", 0, 0, 0.0977], ["O", "3a", 0, 0, 0.3553], ["O", "3a", 0, 0, 0.5074], ["O", "3a", 0, 0, 0.9235]], "relaxed_in": "r²SCAN", "starting_structure": "a calculated one from the Materials Project"}, "values": {"host_band_gap_eV": 3.03, "stable_charges": [3, 2, 1, 0], "further_charges_may_be_stable": true, "transition_levels": [{"charges": "+3/+2", "above_valence_band_eV": 1.18, "below_conduction_band_eV": 1.85}, {"charges": "+2/+1", "above_valence_band_eV": 1.83, "below_conduction_band_eV": 1.2}, {"charges": "+1/0", "above_valence_band_eV": null, "below_conduction_band_eV": null}], "capture_of_a_carrier": {"charge_before": 1, "captures": "hole", "zero_phonon_line_eV": 1.83, "relaxation_energy_eV": 1.06, "mean_phonon_energy_meV": 62, "huang_rhys_factor": 17.1, "classical_barrier_to_nonradiative_capture_eV": 0.14, "emission_peak_if_radiative_eV": 0.78, "emission_width_at_300_K_eV": 0.66}}, "ground_state": {"method": "r²SCAN", "program": "our DFT code", "energy_above_hull_meV_per_atom": 22, "magnetic_order": "none"}, "notes_on_the_results": {"notes": ["VASP then relaxed the perfect cell and five of the defect's structures in HSE06, on the same lattice. The perfect cell's atoms moved by up to 0.02 Å, which gained 0.02 eV, and the defect's structures were given the same moves beforehand. The valence-band top is the perfect cell's highest level, moved by r²SCAN's step from its k-point to the true top. The gap of 3.03 eV is HSE06's by our DFT code on r²SCAN's structure, plus the 0.02 eV by which relaxing widened it at the cell's k-point.", "With r²SCAN, VASP also relaxed the states that are stable or nearly so in a larger supercell, of 175 atoms whose images lie 12.8 Å apart, and corrected them likewise. That changed their energies by −0.18 eV at +3, −0.08 eV at +2, −0.03 eV at +1 and −0.04 eV at 0. HSE06 wasn't run in that cell, and its energies at those charges are given the same changes. A still larger cell might move a level by up to as much again, either way.", "As the Fermi level rises through the gap, the defect's charge goes from +3 to +2, then +1, then 0. (+3/+2) lies 1.18 eV above the valence-band top and 1.85 eV below the conduction-band bottom. (+2/+1) lies 1.83 eV above the valence-band top and 1.20 eV below the conduction-band bottom. (+1/0) isn't settled: at a charge of 0, a further electron may well be held like the one before it, but this method can't show by how much. It isn't known whether the defect can turn negative.", "Counting from the valence-band top, the study from r²SCAN's energies, in HSE06's gap of 3.01 eV on r²SCAN's structure, has (+3/+2) at 1.36 eV; (+2/+1) at 2.00 eV; (+1/0) not settled.", "At a charge of +1, with two unpaired electrons and 76% of the atoms' spin on one Ir, it has 5 O at 2.02 to 2.13 Å, where Zn had 4 O at 1.99 Å. At a charge of +2, with one unpaired electron and 69% of the atoms' spin on one Ir, it has 5 O at 1.93 to 2.06 Å, where Zn had 4 O at 1.99 Å. At a charge of +3, it has 5 O at 1.84 to 2.06 Å, where Zn had 4 O at 1.99 Å.", "The defect's own relaxation in HSE06 gained 0.06 eV at +3, 0.04 eV at +2, 0.04 eV at +1, 0.03 eV at 0 and 0.04 eV at −1.", "At a charge of +1 the defect can capture a hole from the valence-band top, which frees 1.83 eV. The atoms then move, by 2.6 amu^½ Å in mass-weighted distance, and give 1.06 eV to phonons, so the emission peaks at 0.78 eV. Of that relaxation, 0.32 eV is the correction for the cell's size, mostly for the ions' polarisation beyond it. The motion and its forces are only those within the cell. By the forces that set off that motion, the phonons' mean energy is 62 meV, and so the Huang–Rhys factor is 17. That makes the band 0.60 eV wide at half its height in the cold, and 0.66 eV at 300 K. The two states' parabolas cross 0.14 eV up, which is the classical barrier to capture without light. Any error in HSE06's gap passes into these energies. Stiff modes rule the phonons' mean energy, so the Huang–Rhys factor is a lower bound. This isn't the light of a transition within Ir's own d or f shells, which wasn't calculated. In our one test, HSE06 put the emission of C in GaN 0.6 eV too low.", "These further numbers aren't settled. By HSE06's own states, at +3, +2, +1, 0 and −1, (+1/0) lies 0.18 eV inside the conduction band.", "No charge more positive than +3 was calculated, though it may reach one, so a level may be missing. Each charge's spin was chosen at a k-point that splits degenerate levels, and in PBEsol unless another came close there, so a higher one may be the true one. Only the nearest neighbours are listed, so longer bonds may be left out.", "HSE06 often makes so wide a gap too narrow, by a few tenths of an eV or, in the widest, by over 2 eV, so levels may lie further from one edge or both than is given, and one just inside the true gap may be missed.", "The functionals r²SCAN, HSE06 and DD-RSH-CAM agree that this defect can turn positive (a donor level), and that it is stable at a charge of +3, +2, +1 and 0. A level counts here however deep it is, and needn't dope the crystal. Further charges may be stable in each. Of the levels that can be compared, (+2/+1) differs most: r²SCAN, HSE06 and DD-RSH-CAM put it 66%, 60% and 58% of the way up their gaps, and differ by 8% of the gap. Levels that aren't settled in r²SCAN or HSE06 are left out of this comparison, and the functionals may differ more on those. These results aren't independent: each hybrid starts from r²SCAN's structures and spins and tries no other charge, and r²SCAN takes HSE06's band edges.", "Across a series of dopants on Zn's site in this crystal, r²SCAN, HSE06 and DD-RSH-CAM mostly agree on the trend of the levels that all three give as values. Among 15 dopants, 74 pairs of those levels have the same charges and lie at least 5% of the gap apart in some functional, and all three put 62 of these pairs in the same order. That leaves out any level that one of them doesn't settle, on which they may agree less. On whether a dopant can turn positive, negative, both or neither anywhere in the gap, they agree for 13 of the 15 whose stable charges all three give."]}, "run_times": {"this_property": ["Our DFT code, r²SCAN single point (7 atoms, 121 k-points): 4 s on 4 vCPUs (AMD EPYC).", "Our DFT code, HSE06 single point with band energies (7 atoms, 121 k-points, bands at 3 k-points): 31 s on 16 vCPUs (AMD EPYC).", "Our DFT code, r²SCAN single point with band energies (7 atoms, 432 k-points, bands at 4 k-points): 5 s on 4 vCPUs (AMD EPYC).", "Our DFT code, r²SCAN DFPT Γ-point phonons, permittivity and Born charges with their ground state (7 atoms, 256 k-points, further k-points of its own for the field's response): 15 s on 16 vCPUs (AMD EPYC).", "pydefect, finite-size charge corrections, 34 runs: 2 to 3 s each on 4 vCPUs, summing to 70 s.", "Its runs, timed or not, include those on the perfect crystal, and the semilocal search for the defect's structures."]}}